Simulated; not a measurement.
{"formula": "Y6Cu11O24", "space_group": "P-1", "property": "relaxed structure and formation energy", "method": {"name": "r²SCAN", "program": "dft", "known_error": "On oxides and halides in our tests, it missed measured formation enthalpies by 0.07 eV per atom and volumes by 1% on average. Its competing phases and elements may have used any of our builds. Put on one zero, their energies agreed within 0.13 meV per atom in nine of ten, but about one magnetic run in fifty ended in another state."}, "notes": ["A learned potential took the relaxation's first steps, and DFT finished it. No distortion of lower symmetry was looked for, except any that an order of spins or orbitals brings, so the crystal may be unstable against one.", "The hull is built from a list of measured and predicted phases of these elements, in the same method. Most of those were relaxed by a learned potential and then loosely by DFT, which in a few left the potential's cell as it was.", "In our tests the cohesive energies of 22 transition metals missed by 0.4 eV per atom on average, and a compound carries its elements' errors in proportion.", "A label such as Y1 counts that element's sites, in the structure's order.", "The formation energy is relative to hcp Y (ferromagnetic in r²SCAN, unlike the real metal; the moments lower that metal by about 40 meV per Y atom), fcc Cu and O₂ molecules.", "Our list of phases has no other structure of this formula, so none was compared.", "The relaxed crystal is itself among the listed phases, one from the Materials Project.", "r²SCAN can choose the wrong magnetic order, or give one to a crystal that really has none."], "caution": "Some of these results are doubtful; see the notes after them.", "structure": {"cell": {"a": 6.263, "b": 8.087, "c": 9.902, "alpha": 113.96, "beta": 97.44, "gamma": 91.1}, "sites": [["Y", "2i", 0.0737, 0.7114, 0.1769], ["Y", "2i", 0.247, 0.6301, 0.5007], ["Y", "2i", 0.4247, 0.0381, 0.829], ["Cu", "1a", 0, 0, 0], ["Cu", "1e", 0.5, 0.5, 0], ["Cu", "1f", 0.5, 0, 0.5], ["Cu", "2i", 0.1585, 0.1629, 0.3397], ["Cu", "2i", 0.1614, 0.6704, 0.8383], ["Cu", "2i", 0.3299, 0.3359, 0.6657], ["Cu", "2i", 0.337, 0.3364, 0.1652], ["O", "2i", 0.0122, 0.3566, 0.3399], ["O", "2i", 0.0339, 0.003, 0.8174], ["O", "2i", 0.0409, 0.2931, 0.6188], ["O", "2i", 0.0642, 0.3844, 0.082], ["O", "2i", 0.2921, 0.0811, 0.0565], ["O", "2i", 0.3004, 0.9305, 0.5869], ["O", "2i", 0.3039, 0.32, 0.8421], ["O", "2i", 0.3113, 0.9662, 0.328], ["O", "2i", 0.3329, 0.7005, 0.0141], ["O", "2i", 0.3601, 0.3382, 0.4847], ["O", "2i", 0.3755, 0.5925, 0.2785], ["O", "2i", 0.3904, 0.7169, 0.7565]], "relaxed_in": "r²SCAN", "before_relaxation": {"source": "a calculated one from the Materials Project", "space_group": "P-1", "cell": {"a": 6.264, "b": 8.079, "c": 9.911, "alpha": 113.97, "beta": 97.43, "gamma": 91.02}, "sites": [["Y", "2i", 0.0735, 0.7117, 0.1767], ["Y", "2i", 0.2469, 0.6302, 0.5005], ["Y", "2i", 0.4247, 0.0383, 0.8292], ["Cu", "1a", 0, 0, 0], ["Cu", "1e", 0.5, 0.5, 0], ["Cu", "1f", 0.5, 0, 0.5], ["Cu", "2i", 0.1577, 0.1626, 0.3404], ["Cu", "2i", 0.161, 0.6702, 0.8376], ["Cu", "2i", 0.3301, 0.336, 0.6658], ["Cu", "2i", 0.3373, 0.3367, 0.1657], ["O", "2i", 0.012, 0.3574, 0.3408], ["O", "2i", 0.0349, 0.003, 0.817], ["O", "2i", 0.0407, 0.2921, 0.6185], ["O", "2i", 0.0648, 0.3842, 0.0821], ["O", "2i", 0.293, 0.0815, 0.0569], ["O", "2i", 0.2998, 0.931, 0.5873], ["O", "2i", 0.3037, 0.3204, 0.8425], ["O", "2i", 0.3116, 0.9653, 0.3276], ["O", "2i", 0.3326, 0.7008, 0.0142], ["O", "2i", 0.3605, 0.3382, 0.4847], ["O", "2i", 0.3749, 0.5924, 0.2783], ["O", "2i", 0.3909, 0.7163, 0.7558]]}}, "values": {"formation_energy_eV_per_atom": -1.885, "energy_above_hull_meV_per_atom": 28, "cohesive_energy_eV_per_atom": 5.2, "band_gap_eV": 0.08, "density_g_per_cm3": 5.92, "volume_Å3_per_atom": 11.05, "magnetic_order": "ferromagnetic", "kind_of_order_is_decided_in_this_method": false, "net_moment_μB_per_formula_unit": 3.0, "dimensions_of_bonding": 3, "is_polar": false, "nearest_neighbours_Å": {"Cu–O": 1.8, "Y–O": 2.21}, "neighbours": {"Y1, Y2 and Y3": "8 O at 2.21 to 2.45 Å", "Cu1, Cu4 and Cu5": "4 O at 1.83 to 1.88 Å and 2 Cu at 2.78 to 2.98 Å [CuO₄ square, angles 85 to 96°]", "Cu2 and Cu7": "4 O at 1.90 to 1.92 Å and 2 Cu at 2.76 to 2.94 Å [CuO₄ square, angles 84 to 96°]", "Cu3 and Cu6": "4 O at 1.80 to 1.87 Å and 2 Cu at 2.85 to 2.86 Å [CuO₄ square, angles 85 to 95°]", "O1, O2, O4, O5, O7, O8, O9, O10, O11 and O12": "2 Cu at 1.83 to 1.92 Å (108 to 118° apart) and 2 Y at 2.35 to 2.45 Å", "O3 and O6": "1 Cu at 1.80 to 1.81 Å and 2 Y at 2.21 to 2.26 Å"}, "shortest_distances_of_other_pairs_Å": {"Y–Cu": 3.23, "Y–Y": 3.57}, "lowest_mixture_of_other_formulas": [{"formula": "YCu2O4", "space_group": "C2/c", "share_of_atoms": 0.939, "formation_energy_eV_per_atom": -1.91, "structure_is_from": "the Materials Project"}, {"formula": "O2", "space_group": "C2/m", "share_of_atoms": 0.03, "formation_energy_eV_per_atom": -0.028, "structure_is_from": "the Materials Project"}, {"formula": "Y2O3", "space_group": "Ia-3", "share_of_atoms": 0.03, "formation_energy_eV_per_atom": -3.871, "structure_is_from": "the Materials Project"}], "energy_above_that_mixture_meV_per_atom": 28}, "notes_on_the_results": {"notes": ["Another state ties with parallel spins, which are shown by convention.", "Through their 8 O, Y1 and Y3 each share edges with 4 Y and 4 Cu, and corners with 7 Cu. Through its 8 O, Y2 shares edges with 4 Y and 3 Cu, and corners with 8 Cu. Through its 4 O, each Cu shares edges with 2 Y, and corners with 4 Y and 2 to 4 Cu (Cu–O–Cu 108 to 118°).", "The magnetic order is undecided, since the lowest states are too close to rank with confidence.", "The gap depends on the order: in r²SCAN and on the same k-points, another state, with opposed spins and no net moment, has a gap of 0.24 eV.", "Whether the band gap is direct is left open, since the calculated cell is nearly 3 copies of a smaller one, whose bands it folds together.", "Without a U, the gap in r²SCAN of a compound with moments on an open d shell can be several times too narrow."]}, "run_times": {"relaxation_and_ground_state": ["The learned potential PET-MAD, first guess at the structure, which DFT may not use (41 atoms): 14 s on 4 vCPUs (Intel Xeon).", "r²SCAN single point, 24 runs: from 18 s (41 atoms, 24 k-points, spin-polarised) to 4.9 min (82 atoms, 105 k-points, spin-polarised) on 16 vCPUs, summing to 23 min.", "r²SCAN relaxation, 2 runs (41 atoms, spin-polarised): 3.1 min (96 k-points, 10 steps) and 4.0 min (210 k-points, 5 steps) on 16 vCPUs (AMD EPYC).", "r²SCAN single point with band energies, 3 runs (41 atoms, 210 k-points, spin-polarised): from 2.9 min (bands at 82 k-points) to 3.2 min (bands at 151 k-points) on 16 vCPUs (AMD EPYC), summing to 9.0 min.", "Together these used 10 vCPU-hours."]}}